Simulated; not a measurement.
{"material": "amorphous SiO₂/largely crystalline HfO₂ with an oxide layer of Nb", "family": "dipole layers between amorphous silica and largely crystalline hafnia", "design": {"dopant": "Nb", "codopant": null, "share": 50}, "added_cations_1e14_per_cm2": {"Nb": 7.26}, "method": "Learned potentials made this structure. NEP89 quenched the two films, and PET-MAD relaxed them, and then, with every mass set to 25 u, melted the middle of the stack at 5000 K, held it at 3200 K for 4.5 ps, cooled it to 1400 K in 9 ps and then to 100 K, and relaxed it. r²SCAN at 500 eV (PAW, Γ point, dipole correction) then relaxed it for up to 12 steps, towards 0.12 eV/Å. Atoms tagged 0 stayed where the potentials put them, and those tagged 2 moved as one body. The undoped stacks' and crystalline oxides' values were calculated beforehand in the DFT code, with the same PAW files. A threshold shift is the vacuum step of a blank, which is the same stack with a layer of HfO₂, less this stack's.", "check_against_measurements": "This method missed its check: for six elements, differences between mean shifts were 0.32 V off, where 0.25 was allowed and predicting no change gives 0.44. That supports a large change's direction, and not its size. The other quantities are unchecked. No measured shift was compared for Nb.", "limits": "There is no silicon channel, gate metal or fixed charge, and the layer was put at the interface by hand. The potentials have no explicit long-range electrostatics. PET-MAD's energies favour large dipoles more than r²SCAN's do, so it probably exaggerates differences between layers. The slab's free faces can set its gap. The melt's height is fixed by an assumed volume for each oxide, which the added thickness mostly repeats.", "note": "This is one small glass. Its step scatters from glass to glass by 0.6 to 1.2 V, depending on the layer, so only the mean of many is a prediction. A state's shares are as the DFT code divides it among the atoms, and another division would give other shares.", "zero_of_the_shifts": "The blank only adds HfO₂ to HfO₂, which should shift nothing, yet its vacuum step lies 0.26 ± 0.05 V from that of the stack with no layer, for an unknown cause. So the zero of these shifts is unsure by about that much, and those from the blank were mostly more negative than the measured ones. This layer's mean shift is negative from the blank and positive from the stack with no layer, so the calculation doesn't show which way it moves a threshold.", "threshold_shift_of_all_cells_V": {"mean": -0.194, "standard_error": 0.054, "cells": 128, "mean_from_the_stack_with_no_layer": 0.071}, "r2SCAN": {"vacuum_step_hafnia_less_silica_eV": -1.053, "slab_gap_eV": 3.12, "highest_filled_state_shares": {"O": 0.95, "Si": 0.0, "Hf": 0.05, "Nb": 0.0}, "lowest_empty_state_shares": {"O": 0.32, "Si": 0.0, "Hf": 0.02, "Nb": 0.66}, "threshold_shift_V": -0.624, "largest_force_left_eV_per_angstrom": 0.11, "dopants": {"Nb": {"effective_coordination_number": 4.86, "oxygen_bond_angstrom": 1.932, "share_of_its_oxygens_on_Si": 0.16, "share_of_its_oxygens_on_Hf": 0.58}}, "Si_O_Si_bridges": 45, "oxygens_on_one_Si": 6, "O_O_bonds": 0}, "structure_from_the_learned_potentials": {"cell_angstrom": [10.5, 10.5, 30.0], "elements": "O O O O Si O O Si Si Si O O Si O O O O Si Si O O O O O Si Si O Si O O O O O Si Si Si O Si Si Si Si O O O O O O Si O O O O O O O O O O Si Si Si O O Si O O Si O O O Si O O O Hf O O Hf O O O Hf O O Hf O Hf Hf O O O O Hf Hf Hf O O O Hf Hf O O O O O O O Hf Hf Hf Hf O O Hf Hf O O O O Hf O O Hf Hf O Hf O Hf O O O Hf O O O O O O Hf O O O O O Nb O Nb O O O O O O O O O Nb Nb O O O O Nb O O O Nb Nb O O O Nb", "tags": "0100101111100111011011101001101010000000011100100110101000010000011011102121121212222122211211122112222222111111122211111211211212121212222212111111111111111111111111111111", "positions_angstrom": [[6.782, 2.084, 7.621], [8.564, 8.617, 10.78], [2.41, 1.189, 8.418], [6.141, 0.869, 5.381], [4.885, 8.817, 12.775], [6.708, 7.78, 6.649], [8.084, 8.499, 14.891], [0.76, 3.112, 11.238], [10.435, 4.944, 9.908], [7.377, 9.734, 14.173], [3.511, 3.829, 12.825], [4.824, 8.987, 5.502], [7.979, 6.825, 7.067], [5.299, 2.129, 12.107], [4.701, 6.185, 9.942], [2.602, 2.223, 14.881], [10.348, 5.186, 8.303], [2.225, 0.628, 9.897], [8.526, 7.232, 9.997], [9.706, 1.882, 8.023], [1.194, 1.658, 10.643], [8.188, 10.208, 12.826], [9.783, 6.315, 10.478], [5.014, 4.557, 7.818], [5.074, 0.846, 11.142], [10.426, 5.354, 6.687], [1.465, 5.712, 6.236], [2.317, 3.475, 13.851], [1.963, 9.529, 9.572], [2.702, 5.34, 8.513], [9.775, 3.574, 10.62], [10.083, 3.88, 6.131], [1.4, 4.497, 10.56], [9.359, 0.531, 8.858], [7.016, 2.098, 6.008], [4.957, 0.007, 6.109], [5.346, 5.989, 5.559], [6.513, 0.741, 8.478], [1.21, 9.049, 8.141], [5.143, 7.518, 6.169], [9.977, 2.309, 6.477], [7.185, 6.496, 10.493], [1.037, 3.114, 12.855], [2.193, 4.797, 14.814], [9.336, 6.486, 6.192], [7.905, 10.429, 8.496], [3.519, 0.79, 10.792], [2.366, 6.455, 7.386], [0.948, 1.643, 6.142], [5.372, 9.856, 11.629], [6.055, 1.161, 9.926], [7.331, 5.355, 7.257], [0.137, 9.303, 12.187], [8.602, 1.874, 5.668], [4.14, 3.666, 10.208], [1.222, 7.476, 7.932], [6.362, 3.542, 5.608], [3.753, 7.246, 7.032], [2.174, 0.802, 6.822], [5.755, 6.242, 11.175], [5.979, 4.816, 6.538], [10.334, 9.829, 8.417], [5.356, 10.391, 7.707], [4.13, 4.898, 9.134], [1.809, 9.721, 6.794], [5.282, 7.348, 12.245], [4.689, 3.601, 11.766], [3.577, 0.885, 6.002], [9.346, 0.562, 10.513], [5.777, 4.79, 11.911], [9.186, 9.842, 11.595], [8.545, 7.534, 8.387], [7.666, 5.644, 22.792], [2.564, 3.635, 17.106], [2.414, 6.763, 23.089], [2.601, 7.04, 20.926], [10.111, 6.066, 16.833], [9.416, 1.512, 23.09], [7.807, 3.239, 16.311], [7.663, 8.17, 22.6], [4.343, 0.297, 16.265], [4.164, 4.18, 24.189], [4.156, 2.923, 22.606], [5.914, 8.136, 24.552], [2.413, 1.514, 23.09], [4.063, 10.138, 18.885], [5.916, 6.762, 23.084], [4.163, 9.429, 24.187], [2.416, 5.329, 24.619], [2.39, 9.654, 20.765], [2.426, 1.843, 20.987], [0.661, 8.17, 22.603], [7.592, 8.34, 20.508], [2.234, 0.641, 19.285], [4.306, 2.826, 20.519], [5.917, 5.328, 24.613], [0.662, 2.92, 22.608], [3.741, 2.122, 18.718], [7.679, 3.091, 20.453], [5.915, 1.512, 23.089], [9.415, 2.885, 24.561], [2.412, 8.136, 24.558], [5.914, 0.076, 24.616], [2.415, 0.078, 24.617], [4.164, 0.397, 22.797], [7.664, 2.92, 22.605], [6.012, 1.859, 20.979], [7.819, 8.104, 16.835], [9.401, 5.81, 19.221], [0.875, 3.414, 20.485], [4.25, 8.745, 20.558], [3.269, 8.927, 13.1], [4.091, 7.672, 18.833], [0.664, 9.425, 24.188], [7.665, 9.424, 24.186], [9.415, 0.075, 24.617], [7.675, 4.605, 18.768], [6.085, 9.535, 20.551], [5.657, 6.982, 20.896], [9.45, 0.57, 19.202], [9.46, 6.941, 20.947], [7.665, 0.395, 22.799], [0.774, 1.4, 15.901], [4.198, 5.844, 19.826], [9.413, 8.133, 24.555], [0.731, 8.427, 20.485], [9.823, 8.747, 16.817], [7.666, 4.178, 24.185], [7.81, 10.1, 17.9], [9.413, 5.327, 24.615], [9.456, 4.289, 20.65], [0.665, 4.177, 24.192], [2.772, 4.346, 20.287], [5.913, 2.888, 24.557], [0.585, 1.904, 19.248], [0.665, 0.394, 22.798], [0.666, 5.642, 22.799], [2.413, 2.887, 24.562], [9.416, 6.761, 23.086], [4.156, 8.172, 22.603], [8.029, 7.336, 18.777], [4.163, 5.646, 22.798], [5.837, 2.06, 17.355], [2.176, 6.151, 16.988], [7.582, 1.314, 16.907], [7.988, 1.982, 18.827], [1.394, 8.998, 13.589], [7.355, 0.516, 15.211], [0.956, 10.497, 14.495], [0.689, 9.856, 18.933], [5.878, 8.521, 16.888], [0.953, 7.732, 14.778], [0.533, 7.219, 18.884], [4.895, 3.784, 15.841], [5.812, 9.314, 13.992], [4.817, 5.288, 17.874], [3.942, 2.142, 16.759], [3.75, 5.404, 16.097], [7.23, 6.052, 16.449], [0.125, 3.288, 15.735], [4.379, 6.794, 15.289], [9.625, 1.119, 16.989], [0.909, 4.563, 16.815], [0.425, 4.45, 18.67], [2.419, 8.744, 16.781], [2.143, 1.025, 17.208], [4.218, 9.169, 17.282], [6.677, 4.487, 17.112], [9.274, 9.469, 20.488], [9.201, 1.679, 20.976], [5.539, 4.345, 20.323], [0.794, 7.742, 16.981]]}, "structure_after_r2SCAN": {"cell_angstrom": [10.5, 10.5, 30.0], "elements": "O O O O Si O O Si Si Si O O Si O O O O Si Si O O O O O Si Si O Si O O O O O Si Si Si O Si Si Si Si O O O O O O Si O O O O O O O O O O Si Si Si O O Si O O Si O O O Si O O O Hf O O Hf O O O Hf O O Hf O Hf Hf O O O O Hf Hf Hf O O O Hf Hf O O O O O O O Hf Hf Hf Hf O O Hf Hf O O O O Hf O O Hf Hf O Hf O Hf O O O Hf O O O O O O Hf O O O O O Nb O Nb O O O O O O O O O Nb Nb O O O O Nb O O O Nb Nb O O O Nb", "tags": "0100101111100111011011101001101010000000011100100110101000010000011011102121121212222122211211122112222222111111122211111211211212121212222212111111111111111111111111111111", "positions_angstrom": [[6.782, 2.084, 7.621], [8.552, 8.636, 10.773], [2.41, 1.189, 8.418], [6.141, 0.869, 5.381], [4.947, 8.821, 12.701], [6.708, 7.78, 6.649], [8.159, 8.639, 14.748], [0.776, 3.14, 11.214], [10.44, 4.962, 9.906], [7.398, 9.862, 14.074], [3.53, 3.952, 12.708], [4.824, 8.987, 5.502], [7.979, 6.825, 7.067], [5.272, 2.11, 12.115], [4.694, 6.176, 9.962], [2.72, 2.368, 14.765], [10.348, 5.186, 8.303], [2.227, 0.63, 9.896], [8.541, 7.248, 9.993], [9.706, 1.882, 8.023], [1.215, 1.679, 10.644], [8.196, 10.341, 12.728], [9.807, 6.342, 10.47], [5.014, 4.557, 7.818], [5.081, 0.839, 11.121], [10.426, 5.354, 6.687], [1.465, 5.712, 6.236], [2.365, 3.613, 13.759], [1.965, 9.53, 9.568], [2.702, 5.34, 8.513], [9.786, 3.591, 10.611], [10.083, 3.88, 6.131], [1.411, 4.525, 10.54], [9.359, 0.531, 8.858], [7.016, 2.098, 6.008], [4.957, 0.007, 6.109], [5.346, 5.989, 5.559], [6.513, 0.741, 8.478], [1.21, 9.049, 8.141], [5.143, 7.518, 6.169], [9.977, 2.309, 6.477], [7.207, 6.482, 10.441], [1.062, 3.175, 12.826], [2.249, 4.958, 14.688], [9.336, 6.486, 6.192], [7.905, 10.429, 8.496], [3.522, 0.777, 10.791], [2.366, 6.455, 7.386], [0.948, 1.643, 6.142], [5.413, 9.826, 11.512], [6.047, 1.207, 9.909], [7.331, 5.355, 7.257], [0.155, 9.344, 12.103], [8.602, 1.874, 5.668], [4.176, 3.639, 10.167], [1.222, 7.476, 7.932], [6.362, 3.542, 5.608], [3.753, 7.246, 7.032], [2.174, 0.802, 6.822], [5.799, 6.221, 11.155], [5.979, 4.816, 6.538], [10.334, 9.829, 8.417], [5.356, 10.391, 7.707], [4.13, 4.898, 9.134], [1.809, 9.721, 6.794], [5.377, 7.339, 12.236], [4.733, 3.594, 11.72], [3.577, 0.885, 6.002], [9.369, 0.602, 10.489], [5.851, 4.756, 11.858], [9.198, 9.875, 11.55], [8.545, 7.534, 8.387], [7.811, 5.892, 22.596], [2.728, 3.838, 16.973], [2.559, 7.012, 22.893], [2.777, 7.262, 20.724], [10.246, 6.219, 16.625], [9.561, 1.76, 22.894], [7.942, 3.415, 16.116], [7.809, 8.419, 22.404], [4.442, 0.489, 16.108], [4.309, 4.428, 23.993], [4.301, 3.171, 22.41], [6.06, 8.384, 24.356], [2.559, 1.763, 22.894], [4.133, 10.294, 18.674], [6.061, 7.01, 22.888], [4.309, 9.677, 23.99], [2.562, 5.578, 24.422], [2.504, 9.87, 20.594], [2.571, 2.076, 20.793], [0.806, 8.418, 22.406], [7.696, 8.566, 20.316], [2.357, 0.847, 19.115], [4.453, 3.037, 20.327], [6.063, 5.576, 24.416], [0.808, 3.169, 22.411], [3.902, 2.277, 18.538], [7.812, 3.323, 20.259], [6.06, 1.76, 22.892], [9.56, 3.133, 24.364], [2.557, 8.385, 24.362], [6.06, 0.324, 24.419], [2.561, 0.326, 24.42], [4.309, 0.646, 22.6], [7.809, 3.168, 22.408], [6.159, 2.089, 20.786], [7.944, 8.331, 16.71], [9.556, 6.018, 19.053], [1.021, 3.634, 20.286], [4.35, 8.947, 20.349], [3.331, 8.933, 12.979], [4.225, 7.85, 18.613], [0.809, 9.674, 23.991], [7.81, 9.673, 23.989], [9.56, 0.323, 24.421], [7.84, 4.805, 18.565], [6.188, 9.748, 20.346], [5.806, 7.201, 20.699], [9.571, 0.792, 19.023], [9.613, 7.174, 20.76], [7.81, 0.644, 22.602], [0.873, 1.513, 15.744], [4.349, 6.05, 19.631], [9.559, 8.382, 24.359], [0.827, 8.658, 20.285], [9.951, 8.943, 16.65], [7.811, 4.426, 23.989], [7.921, 10.293, 17.753], [9.559, 5.576, 24.418], [9.598, 4.515, 20.471], [0.81, 4.425, 23.995], [2.931, 4.563, 20.077], [6.059, 3.136, 24.36], [0.715, 2.125, 19.064], [0.81, 0.642, 22.601], [0.812, 5.89, 22.602], [2.558, 3.135, 24.366], [9.562, 7.009, 22.889], [4.301, 8.42, 22.406], [8.16, 7.52, 18.607], [4.309, 5.894, 22.601], [5.948, 2.316, 17.153], [2.31, 6.324, 16.848], [7.666, 1.516, 16.756], [8.094, 2.196, 18.634], [1.465, 9.071, 13.456], [7.385, 0.655, 15.091], [1.091, 10.595, 14.342], [0.8, 10.081, 18.767], [6.013, 8.745, 16.748], [1.014, 7.791, 14.619], [0.658, 7.431, 18.692], [4.968, 3.976, 15.596], [5.84, 9.417, 13.899], [4.985, 5.462, 17.68], [4.042, 2.343, 16.577], [3.888, 5.597, 15.952], [7.364, 6.254, 16.254], [0.284, 3.417, 15.606], [4.465, 7.05, 15.197], [9.72, 1.291, 16.814], [1.047, 4.744, 16.624], [0.591, 4.675, 18.499], [2.497, 8.926, 16.565], [2.239, 1.217, 17.047], [4.316, 9.331, 17.067], [6.838, 4.689, 16.921], [9.378, 9.693, 20.295], [9.332, 1.914, 20.779], [5.697, 4.55, 20.105], [0.907, 7.901, 16.771]]}, "run_times": ["melt and quench of 2 cells with the learned potential PET-MAD, 64 runs (172 atoms): 2,460 to 5,323 s each on 4 vCPUs (AMD EPYC, Intel Xeon).", "r²SCAN relaxation, 128 runs (172 atoms): 103 to 619 s each on 16 vCPUs (AMD EPYC, Intel Xeon).", "HSE06 single point, 4 runs (172 atoms): 422 to 573 s each on 16 vCPUs (AMD EPYC)."]}